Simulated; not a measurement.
{"formula": "ZrW2O8", "space_group": "P2_13", "property": "vacancy", "of": {"defect": "Zr vacancy", "charge": 0}, "method": {"name": "r²SCAN supercell, relaxed in a fixed cell", "program": "dft", "known_error": "In 25 pure metals the vacancy's energy was 0.3 eV from the measured one on average and up to 1.1 eV off, and five vacancies other than O's in compounds with a gap were 0.2 to 1.1 eV too low; no alloy or metallic compound was checked, and of magnetic compounds only two oxides, whose O vacancies were 0.3 and 0.9 eV too high."}, "notes": ["Only the neutral defect was calculated, though in a crystal with a gap a charged one may cost less.", "The values leave out spin–orbit coupling.", "The remaining notes are on the crystal's structure and ground state.", "In a wide-gap oxide of Ti, V, Nb, Ta, Mo or W, the gap in r²SCAN is typically 0 to 15% below the measured edge of absorption, by our tests."], "caution": "Some of these results are doubtful; see the notes after them.", "values": {"formation_energy_with_its_atom_put_in_its_element_eV": null, "element_as": null, "change_of_net_moment_muB": null}, "structure": {"cell": {"a": 9.21}, "sites": [["Zr", "4a", 0.2516, 0.2516, 0.2516], ["W", "4a", 0.5914, 0.5914, 0.5914], ["W", "4a", 0.8497, 0.8497, 0.8497], ["O", "4a", 0.484, 0.484, 0.484], ["O", "4a", 0.7409, 0.7409, 0.7409], ["O", "12b", 0.036, 0.8064, 0.8166], ["O", "12b", 0.0442, 0.3036, 0.188]], "relaxed_in": "r²SCAN", "starting_structure": "a measured one from the Crystallography Open Database"}, "ground_state": {"method": "r²SCAN", "program": "dft", "energy_above_hull_meV_per_atom": 47, "magnetic_order": "none"}, "notes_on_the_results": {"notes": ["Those differ slightly, which adds to the error of any difference between the runs, and can by itself fail a check.", "Its energy isn't settled. Of the 53 atoms over 5.4 Å away, it moves 11 by more than the 0.5 Å that is allowed. The largest such move is O's 0.95 Å, so the supercell may be too small for it, or the crystal unstable. With the atom put back, the supercell doesn't return to the crystal's state, but stays 0.41 eV above it. In a supercell of 88 atoms that repeats every 13.0 Å, the calculation gave 16.20 eV for the vacancy, against ω-Zr (space group P6/mmm, lower in r²SCAN than its usual form). Relaxed again without the vacancy, the supercell stays 0.41 eV above the undistorted crystal, so the vacancy is set against the undistorted one, with only 0.05 eV taken off for that. The cell's net moment changed by 2.00 μB. A lone vacancy's energy in this crystal may be very different, so nothing here counts as a value. A learned potential (PET-OMat) gave DFT its first guess. Eight further starting structures for DFT had a new bond or two between the vacancy's anions, or one anion moved into the empty site. Those gave no clearly lower form.", "The remaining notes are on the crystal's structure and ground state.", "Another structure of this formula, one built by analogy with a form of ZrMo₂O₈, in space group C2/m, lies 5 meV per atom below the crystal."]}, "run_times": {"this_property": ["The learned potential PET-OMat, relaxations of a supercell with a vacancy (87 atoms, 1 defect position): 5.3 min on 16 vCPUs (AMD EPYC).", "r²SCAN relaxation in a fixed cell, 15 runs (4 k-points): from 59 s (87 atoms, 15 steps) to 5.6 min (87 atoms, spin-polarised, 33 steps) on 16 vCPUs (AMD EPYC), summing to 31 min.", "r²SCAN single point, 21 runs: from 19 s to 60 s (both of those: 87 atoms, 4 k-points, spin-polarised) on 16 vCPUs (AMD EPYC), summing to 13 min.", "r²SCAN single point, 2 runs (44 atoms): 18 s (2×2×2 k-mesh) and 23 s (16 k-points) on 4 vCPUs (AMD EPYC).", "r²SCAN single point, 3 runs (87 atoms, 4 k-points, spin-polarised): 1.7 to 1.9 min each on 16 vCPUs (AMD EPYC), summing to 5.5 min.", "Together these used 15 vCPU-hours.", "Its runs, timed or not, include those on the perfect crystal, but not any shared ones behind its element's energy."]}}